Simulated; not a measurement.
{"material": "amorphous SiO₂/largely crystalline HfO₂ with an oxide layer of 50% Tl and 50% Y", "family": "dipole layers between amorphous silica and largely crystalline hafnia", "design": {"dopant": "Y", "codopant": "Tl", "share": 50}, "added_cations_1e14_per_cm2": {"Tl": 3.63, "Y": 3.63}, "method": "Learned potentials made this structure. NEP89 quenched the two films, and PET-MAD relaxed them, and then, with every mass set to 25 u, melted the middle of the stack at 5000 K, held it at 3200 K for 4.5 ps, cooled it to 1400 K in 9 ps and then to 100 K, and relaxed it. r²SCAN at 500 eV (PAW, Γ point, dipole correction) then relaxed it for up to 12 steps, towards 0.12 eV/Å. Atoms tagged 0 stayed where the potentials put them, and those tagged 2 moved as one body. The undoped stacks' and crystalline oxides' values were calculated beforehand in the DFT code, with the same PAW files. A threshold shift is the vacuum step of a blank, which is the same stack with a layer of HfO₂, less this stack's.", "check_against_measurements": "This method missed its check: for six elements, differences between mean shifts were 0.32 V off, where 0.25 was allowed and predicting no change gives 0.44. That supports a large change's direction, and not its size. The other quantities are unchecked. No measured shift was compared for Tl. Measured with Y alone, in other stacks: −0.14 V for 0.1 nm of its oxide, and −0.22 V for 0.7 nm (Zheng et al., IEEE Transactions on Electron Devices, 2022).", "limits": "There is no silicon channel, gate metal or fixed charge, and the layer was put at the interface by hand. The potentials have no explicit long-range electrostatics. PET-MAD's energies favour large dipoles more than r²SCAN's do, so it probably exaggerates differences between layers. The slab's free faces can set its gap. The melt's height is fixed by an assumed volume for each oxide, which the added thickness mostly repeats.", "note": "This is one small glass. Its step scatters from glass to glass by 0.6 to 1.2 V, depending on the layer, so only the mean of many is a prediction. A state's shares are as the DFT code divides it among the atoms, and another division would give other shares.", "zero_of_the_shifts": "The blank only adds HfO₂ to HfO₂, which should shift nothing, yet its vacuum step lies 0.26 ± 0.05 V from that of the stack with no layer, for an unknown cause. So the zero of these shifts is unsure by about that much, and those from the blank were mostly more negative than the measured ones.", "threshold_shift_of_all_cells_V": {"mean": -0.823, "standard_error": 0.08, "cells": 124, "mean_from_the_stack_with_no_layer": -0.56}, "r2SCAN": {"vacuum_step_hafnia_less_silica_eV": 0.209, "slab_gap_eV": 3.637, "highest_filled_state_shares": {"O": 0.65, "Si": 0.0, "Hf": 0.03, "Y": 0.01, "Tl": 0.31}, "lowest_empty_state_shares": {"O": 0.62, "Si": 0.22, "Hf": 0.01, "Y": 0.08, "Tl": 0.07}, "threshold_shift_V": -1.005, "largest_force_left_eV_per_angstrom": 0.141, "dopants": {"Tl": {"effective_coordination_number": 2.63, "oxygen_bond_angstrom": 2.507, "share_of_its_oxygens_on_Si": 0.1, "share_of_its_oxygens_on_Hf": 0.9}, "Y": {"effective_coordination_number": 5.24, "oxygen_bond_angstrom": 2.25, "share_of_its_oxygens_on_Si": 0.2, "share_of_its_oxygens_on_Hf": 0.8}}, "Si_O_Si_bridges": 46, "oxygens_on_one_Si": 4, "O_O_bonds": 0}, "structure_from_the_learned_potentials": {"cell_angstrom": [10.5, 10.5, 29.0], "elements": "O Si O O Si O O O Si O O O Si Si O O Si O O Si Si Si O O O O O O O Si Si O O Si O Si Si O Si O O O O O O O Si O O Si O Si O Si O Si O O O Si O O O Si O O Si Si O O O O O O Hf O O Hf O Hf O Hf O O Hf O O O O O O Hf O O Hf Hf O O Hf O Hf O O O O O O Hf Hf Hf O Hf O Hf Hf O Hf O O O O Hf O O O Hf Hf O O Hf O O O Hf O O Hf O O O Hf O O O Y O O O Tl O O O Y Y Tl Tl O Tl Y O", "tags": "1110100111100111100000000110110111001101000010001111101001101001000010112221222212112121221121211111221121111122211211221122122112221211122212211111111111111111", "positions_angstrom": [[0.855, 6.091, 15.184], [9.583, 9.723, 12.012], [5.921, 6.083, 9.066], [5.727, 4.44, 7.254], [1.832, 8.27, 11.662], [9.86, 3.636, 5.855], [4.069, 10.345, 7.593], [7.518, 7.684, 10.21], [0.636, 1.664, 11.743], [6.789, 3.794, 9.574], [6.145, 7.387, 12.353], [3.89, 1.062, 5.251], [5.192, 7.603, 6.039], [6.026, 0.836, 10.82], [0.682, 5.149, 10.154], [3.154, 5.877, 9.186], [1.56, 6.249, 9.292], [2.062, 2.992, 5.603], [9.553, 6.292, 6.013], [6.739, 4.906, 8.412], [4.602, 10.347, 6.048], [10.162, 10.208, 6.48], [0.714, 2.523, 7.791], [4.682, 3.587, 5.166], [3.867, 2.398, 7.509], [4.821, 2.642, 18.779], [2.123, 1.242, 12.236], [0.279, 1.008, 5.683], [8.936, 2.305, 9.176], [8.472, 8.641, 9.322], [3.622, 2.554, 5.89], [1.538, 7.62, 10.184], [4.711, 1.062, 11.785], [6.114, 8.152, 10.948], [6.201, 0.14, 6.216], [4.479, 6.776, 8.882], [1.242, 5.945, 13.631], [0.633, 1.381, 10.163], [4.22, 1.172, 8.535], [3.16, 0.932, 9.753], [7.399, 4.626, 5.278], [4.439, 8.884, 5.341], [8.222, 4.952, 7.726], [5.248, 6.187, 5.244], [5.655, 1.234, 9.277], [1.017, 6.368, 7.72], [5.783, 4.693, 5.662], [9.318, 7.638, 8.348], [10.307, 5.711, 12.667], [10.342, 4.589, 11.445], [3.019, 9.396, 11.564], [3.243, 0.495, 11.323], [0.533, 9.034, 12.188], [8.778, 4.847, 6.179], [6.33, 9.778, 11.028], [7.301, 9.563, 6.718], [8.658, 9.953, 5.939], [9.915, 0.806, 12.38], [0.48, 3.231, 12.023], [10.303, 7.266, 7.104], [7.266, 1.835, 11.191], [10.142, 0.188, 8.035], [4.367, 7.405, 7.409], [7.979, 2.995, 10.277], [7.586, 9.566, 8.321], [0.325, 8.695, 6.45], [10.347, 1.604, 8.802], [0.586, 2.57, 6.175], [8.801, 4.154, 11.109], [6.732, 8.081, 6.316], [9.247, 9.571, 10.407], [4.745, 7.903, 10.054], [8.79, 9.506, 21.819], [5.29, 6.783, 22.018], [1.791, 8.257, 23.404], [2.059, 7.82, 17.889], [3.532, 1.861, 23.828], [0.037, 0.42, 22.298], [5.284, 4.253, 21.822], [0.037, 5.669, 22.305], [5.034, 0.066, 17.973], [5.293, 8.256, 23.409], [6.784, 3.22, 16.555], [0.044, 0.243, 20.172], [7.038, 0.419, 22.305], [10.211, 3.259, 18.787], [7.036, 1.858, 23.833], [7.053, 8.19, 20.069], [0.04, 9.552, 23.771], [1.788, 6.782, 22.016], [2.182, 4.648, 13.577], [8.722, 9.462, 19.714], [1.787, 1.533, 22.012], [6.908, 0.195, 20.117], [8.784, 3.005, 23.409], [7.094, 6.962, 18.538], [3.557, 0.124, 20.156], [3.558, 5.194, 19.965], [5.217, 9.351, 19.685], [2.807, 2.213, 16.604], [1.785, 3.004, 23.405], [7.044, 9.552, 23.781], [10.418, 8.299, 19.351], [2.073, 7.125, 12.796], [3.54, 7.113, 23.828], [10.379, 0.921, 16.45], [8.759, 5.803, 18.107], [5.559, 4.153, 19.739], [8.941, 9.997, 16.468], [1.628, 4.25, 19.611], [0.037, 1.858, 23.829], [3.538, 5.669, 22.303], [8.789, 6.783, 22.017], [3.412, 1.32, 18.254], [5.834, 4.884, 16.033], [8.787, 1.536, 22.016], [8.836, 4.46, 19.615], [8.226, 8.545, 17.812], [3.542, 9.555, 23.78], [0.042, 7.11, 23.832], [5.708, 5.372, 18.137], [3.587, 6.597, 18.258], [5.296, 9.503, 21.823], [5.288, 1.532, 22.019], [7.096, 5.59, 20.212], [8.791, 8.256, 23.406], [7.038, 5.668, 22.306], [8.817, 0.509, 18.335], [7.045, 6.195, 15.16], [3.538, 0.419, 22.302], [7.028, 4.301, 23.783], [1.794, 9.504, 21.818], [7.204, 0.253, 15.982], [5.284, 3.007, 23.408], [7.314, 3.121, 19.522], [0.079, 5.4, 20.238], [1.794, 9.088, 19.62], [8.779, 4.255, 21.825], [7.042, 7.109, 23.834], [1.785, 4.254, 21.822], [0.249, 1.347, 18.428], [0.03, 4.301, 23.779], [3.533, 4.304, 23.78], [1.887, 5.162, 17.868], [2.652, 4.256, 15.739], [3.56, 8.034, 19.903], [8.548, 9.05, 13.009], [5.314, 7.898, 18.062], [1.754, 10.306, 15.35], [1.977, 2.335, 19.318], [1.799, 10.468, 18.133], [3.99, 5.885, 16.39], [7.951, 7.048, 13.457], [0.1, 7.007, 17.227], [4.346, 4.556, 12.423], [5.24, 9.161, 15.8], [4.684, 3.947, 14.749], [6.92, 2.093, 14.354], [6.767, 1.556, 18.007], [10.006, 8.511, 15.768]]}, "structure_after_r2SCAN": {"cell_angstrom": [10.5, 10.5, 29.0], "elements": "O Si O O Si O O O Si O O O Si Si O O Si O O Si Si Si O O O O O O O Si Si O O Si O Si Si O Si O O O O O O O Si O O Si O Si O Si O Si O O O Si O O O Si O O Si Si O O O O O O Hf O O Hf O Hf O Hf O O Hf O O O O O O Hf O O Hf Hf O O Hf O Hf O O O O O O Hf Hf Hf O Hf O Hf Hf O Hf O O O O Hf O O O Hf Hf O O Hf O O O Hf O O Hf O O O Hf O O O Y O O O Tl O O O Y Y Tl Tl O Tl Y O", "tags": "1110100111100111100000000110110111001101000010001111101001101001000010112221222212112121221121211111221121111122211211221122122112221211122212211111111111111111", "positions_angstrom": [[1.092, 6.215, 14.942], [9.644, 9.752, 11.96], [5.947, 6.116, 9.034], [5.727, 4.44, 7.254], [1.894, 8.341, 11.508], [9.86, 3.636, 5.855], [4.069, 10.345, 7.593], [7.541, 7.703, 10.228], [0.662, 1.69, 11.729], [6.783, 3.792, 9.563], [6.122, 7.373, 12.294], [3.89, 1.062, 5.251], [5.192, 7.603, 6.039], [6.044, 0.856, 10.808], [0.721, 5.149, 10.083], [3.175, 5.858, 9.163], [1.592, 6.26, 9.256], [2.062, 2.992, 5.603], [9.553, 6.292, 6.013], [6.739, 4.906, 8.412], [4.602, 10.347, 6.048], [10.162, 10.208, 6.48], [0.714, 2.523, 7.791], [4.682, 3.587, 5.166], [3.867, 2.398, 7.509], [5.264, 3.018, 18.272], [2.151, 1.302, 12.215], [0.279, 1.008, 5.683], [8.938, 2.312, 9.159], [8.483, 8.655, 9.316], [3.622, 2.554, 5.89], [1.565, 7.688, 10.038], [4.738, 1.108, 11.764], [6.099, 8.175, 10.923], [6.201, 0.14, 6.216], [4.479, 6.776, 8.882], [1.381, 6.011, 13.393], [0.641, 1.374, 10.152], [4.22, 1.172, 8.535], [3.156, 1.025, 9.738], [7.399, 4.626, 5.278], [4.439, 8.884, 5.341], [8.222, 4.952, 7.726], [5.248, 6.187, 5.244], [5.666, 1.223, 9.257], [1.017, 6.368, 7.72], [5.783, 4.693, 5.662], [9.318, 7.638, 8.348], [10.378, 5.791, 12.518], [10.374, 4.612, 11.366], [3.061, 9.472, 11.443], [3.268, 0.573, 11.3], [0.587, 9.056, 12.063], [8.778, 4.847, 6.179], [6.338, 9.795, 11.008], [7.301, 9.563, 6.718], [8.658, 9.953, 5.939], [9.954, 0.818, 12.367], [0.447, 3.249, 11.972], [10.303, 7.266, 7.104], [7.29, 1.851, 11.177], [10.142, 0.188, 8.035], [4.367, 7.405, 7.409], [7.99, 3.016, 10.261], [7.586, 9.566, 8.321], [0.325, 8.695, 6.45], [10.347, 1.604, 8.802], [0.586, 2.57, 6.175], [8.821, 4.223, 11.016], [6.732, 8.081, 6.316], [9.256, 9.612, 10.368], [4.745, 7.929, 10.015], [9.244, 9.89, 21.339], [5.744, 7.168, 21.538], [2.245, 8.642, 22.924], [2.496, 8.198, 17.456], [3.986, 2.246, 23.348], [0.491, 0.805, 21.818], [5.737, 4.638, 21.342], [0.491, 6.054, 21.825], [5.482, 0.418, 17.491], [5.746, 8.641, 22.929], [7.207, 3.57, 16.195], [0.499, 0.613, 19.674], [7.492, 0.804, 21.825], [10.666, 3.612, 18.304], [7.49, 2.243, 23.353], [7.509, 8.553, 19.573], [0.494, 9.937, 23.291], [2.242, 7.167, 21.536], [2.282, 4.7, 13.265], [9.181, 9.822, 19.236], [2.241, 1.918, 21.532], [7.366, 0.562, 19.619], [9.238, 3.39, 22.929], [7.522, 7.311, 18.046], [4.015, 0.5, 19.682], [3.997, 5.55, 19.519], [5.665, 9.698, 19.21], [2.993, 2.6, 16.326], [2.238, 3.389, 22.925], [7.497, 9.937, 23.301], [10.856, 8.634, 18.943], [2.206, 7.174, 12.566], [3.994, 7.498, 23.348], [10.842, 1.253, 15.926], [9.173, 6.129, 17.653], [6.012, 4.495, 19.287], [9.429, 10.339, 15.987], [2.067, 4.578, 19.187], [0.49, 2.243, 23.349], [3.992, 6.054, 21.823], [9.243, 7.168, 21.537], [3.855, 1.673, 17.844], [6.127, 5.147, 15.67], [9.241, 1.92, 21.536], [9.28, 4.796, 19.154], [8.675, 8.883, 17.315], [3.996, 9.94, 23.3], [0.495, 7.495, 23.352], [6.101, 5.729, 17.701], [4.006, 6.959, 17.845], [5.749, 9.888, 21.343], [5.742, 1.916, 21.539], [7.537, 5.948, 19.728], [9.245, 8.641, 22.926], [7.491, 6.053, 21.826], [9.305, 0.841, 17.828], [7.406, 6.448, 14.93], [3.991, 0.804, 21.822], [7.482, 4.686, 23.303], [2.248, 9.889, 21.338], [7.743, 0.719, 15.467], [5.738, 3.392, 22.928], [7.751, 3.462, 19.079], [0.515, 5.762, 19.757], [2.226, 9.459, 19.182], [9.232, 4.64, 21.345], [7.496, 7.494, 23.354], [2.238, 4.638, 21.342], [0.742, 1.721, 17.889], [0.484, 4.686, 23.299], [3.987, 4.689, 23.3], [2.288, 5.554, 17.478], [2.932, 4.557, 15.436], [4.003, 8.41, 19.471], [8.624, 9.07, 12.96], [5.736, 8.248, 17.61], [2.235, 10.143, 15.105], [2.42, 2.665, 18.94], [2.256, 10.798, 17.673], [4.34, 6.213, 15.979], [8.092, 7.014, 13.095], [0.531, 7.301, 16.923], [4.484, 4.484, 12.153], [5.773, 9.543, 15.276], [4.96, 4.194, 14.408], [8.141, 2.728, 14.178], [7.223, 1.868, 17.588], [10.657, 8.876, 15.447]]}, "run_times": ["melt and quench of 2 cells with the learned potential PET-MAD, 64 runs (160 atoms): 2,143 to 5,660 s each on 4 vCPUs (AMD EPYC, Intel Xeon).", "r²SCAN relaxation, 124 runs (160 atoms): 97 to 1,588 s each on 16 vCPUs (AMD EPYC, Intel Xeon).", "HSE06 single point, 4 runs (160 atoms): 531 to 1,010 s each on 16 vCPUs (AMD EPYC, Intel Xeon)."]}